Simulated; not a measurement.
{"formula": "Ba2Zn3Al", "space_group": "Fmmm", "property": "relaxed structure and formation energy", "method": {"name": "r²SCAN", "program": "dft", "known_error": "On alloys and other crystals with few anions or none in our tests, it missed measured formation enthalpies by 0.05 eV per atom and volumes by 1.5% on average. Its competing phases and elements may have used any of our builds. Put on one zero, their energies agreed within 0.13 meV per atom in nine of ten, but about one magnetic run in fifty ended in another state."}, "notes": ["The hull is built from a list of measured and predicted phases of these elements, in the same method. Most of those were relaxed by a learned potential and then loosely by DFT, which in a few left the potential's cell as it was.", "The states at the Fermi level are averaged over about 0.1 eV.", "A label such as Ba1 counts that element's sites, in the structure's order.", "The formation energy is relative to bcc Ba, hcp Zn and fcc Al."], "caution": "Some of these results are doubtful; see the notes after them.", "values": {"formation_energy_eV_per_atom": -0.193, "energy_above_hull_meV_per_atom": 61, "cohesive_energy_eV_per_atom": 2.21, "band_gap_eV": 0.0, "states_at_fermi_level_per_eV_per_atom": 0.82, "unenhanced_sommerfeld_coefficient_mJ_per_K2_per_mol_of_atoms": 1.93, "density_g_per_cm3": 4.69, "volume_Å3_per_atom": 29.4, "magnetic_order": "none", "dimensions_of_bonding": 3, "is_polar": false, "nearest_neighbours_Å": {"Zn–Al": 2.55, "Ba–Zn": 3.53}, "neighbours": {"Ba1": "8 Zn (4 at 3.61 and 4 at 3.62 Å) and 4 Al at 3.63 Å", "Ba2": "10 Zn (4 at 3.53, 2 at 3.54 and 4 at 3.71 Å) and 2 Al at 3.70 Å", "Zn1": "1 Al at 2.59 Å, 2 Zn at 2.64 Å and 6 Ba (2 at 3.54 and 4 at 3.61 Å)", "Zn2": "1 Al at 2.55 Å, 2 Zn at 2.58 and 2.64 Å and 6 Ba (2 at 3.53, 2 at 3.62 and 2 at 3.71 Å)", "Al": "3 Zn (2 at 2.55 and 1 at 2.59 Å) and 6 Ba (4 at 3.63 and 2 at 3.70 Å)"}, "lowest_mixture_of_other_formulas": [{"formula": "Ba2Zn3", "space_group": "Immm", "share_of_atoms": 0.357, "formation_energy_eV_per_atom": -0.215, "structure_is_from": "Alexandria"}, {"formula": "BaZn5", "space_group": "Cmcm", "share_of_atoms": 0.343, "formation_energy_eV_per_atom": -0.26, "structure_is_from": "the Materials Project"}, {"formula": "Ba4Al5", "space_group": "P6_3/mmc", "share_of_atoms": 0.3, "formation_energy_eV_per_atom": -0.292, "structure_is_from": "the Materials Project"}], "energy_above_that_mixture_meV_per_atom": 61}, "structure": {"cell": {"a": 10.103, "b": 8.988, "c": 15.543}, "sites": [["Ba", "8f", 0.25, 0.25, 0.25], ["Ba", "8g", 0.2349, 0, 0], ["Zn", "8i", 0, 0, 0.1688], ["Zn", "16m", 0, 0.2536, 0.0829], ["Al", "8i", 0, 0, 0.3357]], "relaxed_in": "r²SCAN", "before_relaxation": {"source": "a guess, made by putting other elements into a known structure and scaling its cell", "space_group": "Fmmm", "cell": {"a": 7.683, "b": 10.156, "c": 17.596}, "sites": [["Ba", "8f", 0.25, 0.25, 0.25], ["Ba", "8g", 0.247, 0, 0], ["Zn", "8i", 0, 0, 0.1656], ["Zn", "16m", 0, 0.2484, 0.0828], ["Al", "8i", 0, 0, 0.3334]]}}, "notes_on_the_results": {"notes": ["DFT reaches this structure both by itself and after a learned potential has taken the relaxation's first steps. No distortion of lower symmetry was looked for, except any that an order of spins or orbitals brings, so the crystal may be unstable against one.", "The crystal's relaxation moved far from the starting structure.", "Another structure of this formula, one from Alexandria in space group Cm, lies 30 meV per atom below the crystal. That structure has a formation energy of −0.223 eV per atom and 27.5 Å³ per atom, and is listed with 6 atoms in its primitive cell. On its own mesh of k-points, that structure's gap is zero in r²SCAN.", "No lower state came from starting with parallel spins."]}, "run_times": {"relaxation_and_ground_state": ["The learned potential PET-MAD, first guess at the structure, which DFT may not use (12 atoms): 12 s on 4 vCPUs (AMD EPYC).", "r²SCAN single point, 10 runs (12 atoms): from 12 s (96 k-points, light settings) to 57 s (96 k-points, spin-polarised, light settings) on 4 vCPUs (Intel Xeon), summing to 5.4 min.", "r²SCAN single point, 6 runs: from 7 s (12 atoms, 256 k-points) to 64 s (24 atoms, 48 k-points, spin-polarised, light settings) on 16 vCPUs, summing to 2.4 min.", "r²SCAN relaxation, 5 runs (12 atoms): from 11 s (128 k-points, 8 steps) to 34 s (288 k-points, 6 steps) on 16 vCPUs, summing to 84 s.", "r²SCAN relaxation, 2 runs (12 atoms): 12 s (45 k-points, 3 steps) and 41 s (48 k-points, 10 steps) on 4 vCPUs (Intel Xeon).", "r²SCAN single point with band energies (12 atoms, 147 k-points, bands at 110 k-points): 11 s on 16 vCPUs (AMD EPYC).", "Together these used 89 vCPU-minutes."]}}